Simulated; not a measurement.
{"material": "amorphous SiO₂/largely crystalline HfO₂ with an oxide layer of 75% Zr and 25% P", "family": "dipole layers between amorphous silica and largely crystalline hafnia", "design": {"dopant": "P", "codopant": "Zr", "share": 75}, "added_cations_1e14_per_cm2": {"P": 1.81, "Zr": 5.44}, "method": "Learned potentials made this structure. NEP89 quenched the two films, and PET-MAD relaxed them, and then, with every mass set to 25 u, melted the middle of the stack at 5000 K, held it at 3200 K for 4.5 ps, cooled it to 1400 K in 9 ps and then to 100 K, and relaxed it. r²SCAN at 500 eV (PAW, Γ point, dipole correction) then relaxed it for up to 12 steps, towards 0.12 eV/Å. Atoms tagged 0 stayed where the potentials put them, and those tagged 2 moved as one body. The undoped stacks' and crystalline oxides' values were calculated beforehand in the DFT code, with the same PAW files. A threshold shift is the vacuum step of a blank, which is the same stack with a layer of HfO₂, less this stack's. In trials with P alone, no chain of bonds joined the silica to the hafnia in 3 of 16 cells. The shift of such a cell is that of two separate faces with the oxide between them, and not of a bonded gate stack.", "check_against_measurements": "This method missed its check: for six elements, differences between mean shifts were 0.32 V off, where 0.25 was allowed and predicting no change gives 0.44. That supports a large change's direction, and not its size. The other quantities are unchecked. No measured shift was compared for P. No measured shift was compared for Zr.", "limits": "There is no silicon channel, gate metal or fixed charge, and the layer was put at the interface by hand. The potentials have no explicit long-range electrostatics. PET-MAD's energies favour large dipoles more than r²SCAN's do, so it probably exaggerates differences between layers. The slab's free faces can set its gap. The melt's height is fixed by an assumed volume for each oxide, which the added thickness mostly repeats.", "note": "This is one small glass. Its step scatters from glass to glass by 0.6 to 1.2 V, depending on the layer, so only the mean of many is a prediction. A state's shares are as the DFT code divides it among the atoms, and another division would give other shares.", "zero_of_the_shifts": "The blank only adds HfO₂ to HfO₂, which should shift nothing, yet its vacuum step lies 0.26 ± 0.05 V from that of the stack with no layer, for an unknown cause. So the zero of these shifts is unsure by about that much, and those from the blank were mostly more negative than the measured ones. This layer's mean shift is negative from the blank and positive from the stack with no layer, so the calculation doesn't show which way it moves a threshold.", "threshold_shift_of_all_cells_V": {"mean": -0.114, "standard_error": 0.075, "cells": 125, "mean_from_the_stack_with_no_layer": 0.138}, "r2SCAN": {"vacuum_step_hafnia_less_silica_eV": -2.634, "slab_gap_eV": 3.527, "highest_filled_state_shares": {"O": 0.96, "Si": 0.03, "Hf": 0.0, "Zr": 0.01, "P": 0.0}, "lowest_empty_state_shares": {"O": 0.4, "Si": 0.0, "Hf": 0.59, "Zr": 0.01, "P": 0.0}, "threshold_shift_V": 1.265, "largest_force_left_eV_per_angstrom": 0.109, "dopants": {"P": {"effective_coordination_number": 3.98, "oxygen_bond_angstrom": 1.538, "share_of_its_oxygens_on_Si": 0.12, "share_of_its_oxygens_on_Hf": 0.38}, "Zr": {"effective_coordination_number": 5.26, "oxygen_bond_angstrom": 2.084, "share_of_its_oxygens_on_Si": 0.33, "share_of_its_oxygens_on_Hf": 0.48}}, "Si_O_Si_bridges": 43, "oxygens_on_one_Si": 11, "O_O_bonds": 0}, "structure_from_the_learned_potentials": {"cell_angstrom": [10.5, 10.5, 29.0], "elements": "O O Si O O O O Si Si O O Si O O O Si O O Si Si Si O O Si O O O Si O O Si Si O O O O O Si Si O O O Si Si O O Si O O Si O O O O O O O O O Si O Si Si O O O O Si Si O O Si Hf O O O Hf Hf O O O Hf O Hf O Hf Hf O O Hf Hf O O O O Hf O O O O Hf Hf O Hf Hf O O O O O O O O O Hf Hf Hf Hf O O O O O Hf O O Hf O O O O Hf O O O Hf Hf O O O Hf O O O O O Zr O O Zr O O O O O O O O O Zr O O O O Zr P P Zr Zr", "tags": "1000101110101100011011011111001100111011010100010001010111100101000010001122121211112122222221222112121221121122111212221221111111121222112212211111111111111111111111111", "positions_angstrom": [[7.131, 2.456, 9.652], [0.514, 7.755, 7.846], [7.578, 5.099, 5.884], [5.448, 2.96, 7.238], [0.351, 9.658, 10.376], [6.96, 9.418, 5.667], [9.358, 6.215, 12.256], [7.459, 3.361, 10.985], [2.642, 0.524, 9.315], [1.35, 4.02, 5.3], [1.233, 9.906, 12.927], [0.034, 3.964, 6.284], [1.268, 1.383, 9.475], [4.492, 8.877, 13.076], [3.249, 5.728, 5.53], [6.077, 6.374, 8.138], [7.47, 6.648, 5.31], [9.892, 6.215, 9.612], [10.335, 0.67, 9.914], [3.808, 7.034, 6.294], [5.032, 5.03, 10.482], [6.163, 4.289, 11.374], [5.039, 7.69, 5.465], [8.302, 0.852, 12.07], [1.027, 5.205, 11.36], [5.406, 0.588, 10.46], [7.84, 0.075, 10.594], [6.545, 5.945, 15.049], [6.71, 7.757, 7.571], [0.316, 5.029, 7.476], [6.779, 0.842, 9.595], [1.57, 9.363, 11.447], [4.504, 6.445, 7.668], [2.979, 3.756, 7.371], [7.591, 2.335, 12.219], [2.88, 10.319, 10.845], [8.873, 4.155, 10.782], [4.164, 3.02, 8.195], [9.914, 5.382, 11.001], [9.65, 4.516, 14.439], [4.05, 3.232, 5.047], [2.018, 6.166, 9.212], [5.555, 2.891, 5.632], [8.952, 5.785, 13.744], [9.461, 0.794, 8.478], [3.743, 1.508, 8.604], [9.966, 0.881, 6.948], [9.752, 1.346, 11.259], [0.534, 10.145, 6.636], [2.902, 4.169, 5.78], [2.411, 9.718, 8.375], [5.947, 6.156, 9.717], [6.595, 4.036, 5.12], [7.364, 5.451, 13.761], [0.008, 2.388, 6.672], [9.25, 7.131, 14.614], [6.159, 7.475, 14.718], [3.734, 5.725, 11.205], [1.973, 7.768, 11.365], [0.559, 6.25, 8.486], [9.084, 4.483, 5.718], [5.022, 8.592, 14.575], [1.488, 8.949, 7.29], [4.434, 3.9, 9.503], [8.576, 0.774, 6.138], [6.12, 1.372, 5.457], [6.996, 5.216, 7.419], [7.029, 0.372, 6.393], [2.215, 6.231, 10.832], [2.605, 8.134, 6.404], [6.599, 0.377, 8.017], [6.583, 7.89, 5.946], [1.68, 1.915, 18.735], [3.014, 0.332, 18.423], [6.473, 5.514, 23.945], [1.554, 0.266, 22.139], [4.319, 3.844, 19.763], [2.665, 9.013, 22.421], [4.054, 1.586, 13.494], [9.33, 3.764, 21.94], [5.826, 0.124, 18.211], [1.373, 5.291, 18.341], [7.722, 8.871, 16.537], [9.474, 3.639, 19.817], [4.03, 2.016, 23.909], [1.716, 9.157, 18.715], [0.078, 0.263, 23.526], [4.084, 0.267, 21.945], [9.279, 2.016, 23.9], [2.668, 2.016, 22.43], [7.914, 5.513, 22.417], [9.277, 5.519, 23.896], [6.474, 9.009, 23.945], [2.962, 2.114, 20.302], [1.221, 2.014, 23.953], [5.329, 0.26, 23.53], [4.081, 3.763, 21.946], [8.605, 7.301, 18.306], [0.892, 7.267, 18.659], [6.8, 3.762, 22.138], [4.45, 7.272, 19.816], [5.328, 7.261, 23.523], [0.196, 5.295, 19.99], [5.328, 3.762, 23.531], [7.916, 2.013, 22.422], [0.248, 2.002, 20.18], [2.975, 8.954, 20.293], [1.551, 3.764, 22.139], [5.47, 2.12, 19.699], [5.511, 9.002, 20.075], [9.328, 7.263, 21.934], [6.801, 0.262, 22.135], [9.887, 9.678, 15.658], [8.199, 5.44, 20.184], [7.032, 1.792, 18.246], [0.076, 3.764, 23.528], [7.055, 8.99, 18.545], [2.664, 5.516, 22.423], [1.22, 5.516, 23.947], [9.332, 0.268, 21.938], [7.444, 1.602, 16.234], [4.079, 7.261, 21.939], [6.473, 2.01, 23.949], [4.478, 0.285, 19.792], [0.523, 0.268, 18.321], [0.347, 3.442, 18.116], [9.607, 0.251, 19.886], [8.315, 0.242, 18.391], [5.174, 5.128, 15.219], [8.224, 8.969, 20.276], [2.878, 3.658, 18.149], [0.076, 7.263, 23.52], [9.077, 0.544, 13.56], [1.547, 7.264, 22.128], [4.031, 9.012, 23.895], [7.914, 9.013, 22.415], [9.61, 3.777, 16.267], [2.761, 3.294, 14.898], [6.798, 7.263, 22.128], [1.222, 9.011, 23.945], [9.775, 7.22, 19.933], [9.28, 9.014, 23.89], [4.029, 5.516, 23.9], [5.514, 5.482, 20.056], [7.48, 5.714, 16.382], [5.601, 9.956, 15.18], [0.395, 0.424, 14.544], [10.443, 5.597, 16.869], [2.389, 0.794, 15.198], [7.597, 10.475, 15.143], [10.426, 2.129, 15.636], [5.499, 4.066, 17.92], [3.448, 7.985, 17.965], [6.882, 0.078, 12.967], [8.262, 3.647, 18.073], [0.25, 9.065, 20.176], [3.733, 7.933, 15.412], [8.151, 2.027, 20.21], [1.532, 8.292, 16.501], [9.507, 7.762, 16.389], [5.93, 7.241, 18.3], [2.962, 5.603, 19.971], [2.77, 5.988, 16.708], [4.474, 2.069, 15.988], [4.059, 4.063, 16.356], [3.406, 1.876, 14.863], [2.865, 7.54, 16.589], [6.996, 5.524, 18.453], [4.978, 0.167, 12.338]]}, "structure_after_r2SCAN": {"cell_angstrom": [10.5, 10.5, 29.0], "elements": "O O Si O O O O Si Si O O Si O O O Si O O Si Si Si O O Si O O O Si O O Si Si O O O O O Si Si O O O Si Si O O Si O O Si O O O O O O O O O Si O Si Si O O O O Si Si O O Si Hf O O O Hf Hf O O O Hf O Hf O Hf Hf O O Hf Hf O O O O Hf O O O O Hf Hf O Hf Hf O O O O O O O O O Hf Hf Hf Hf O O O O O Hf O O Hf O O O O Hf O O O Hf Hf O O O Hf O O O O O Zr O O Zr O O O O O O O O O Zr O O O O Zr P P Zr Zr", "tags": "1000101110101100011011011111001100111011010100010001010111100101000010001122121211112122222221222112121221121122111212221221111111121222112212211111111111111111111111111", "positions_angstrom": [[7.145, 2.446, 9.595], [0.514, 7.755, 7.846], [7.578, 5.099, 5.884], [5.448, 2.96, 7.238], [0.355, 9.64, 10.319], [6.96, 9.418, 5.667], [9.298, 6.134, 12.184], [7.462, 3.339, 10.926], [2.649, 0.525, 9.3], [1.35, 4.02, 5.3], [1.184, 9.791, 12.859], [0.034, 3.964, 6.284], [1.28, 1.386, 9.462], [4.414, 8.798, 12.838], [3.249, 5.728, 5.53], [6.077, 6.374, 8.138], [7.47, 6.648, 5.31], [9.892, 6.212, 9.602], [10.356, 0.662, 9.876], [3.808, 7.034, 6.294], [5.035, 5.026, 10.464], [6.166, 4.249, 11.315], [5.039, 7.69, 5.465], [8.329, 0.842, 11.98], [1.025, 5.17, 11.337], [5.426, 0.58, 10.41], [7.872, 0.065, 10.529], [6.208, 5.847, 14.724], [6.71, 7.757, 7.571], [0.316, 5.029, 7.476], [6.8, 0.84, 9.56], [1.576, 9.313, 11.369], [4.504, 6.445, 7.668], [2.979, 3.756, 7.371], [7.584, 2.303, 12.156], [2.874, 10.298, 10.824], [8.892, 4.094, 10.715], [4.164, 3.02, 8.195], [9.92, 5.328, 10.951], [9.272, 4.262, 14.203], [4.05, 3.232, 5.047], [2.023, 6.135, 9.192], [5.555, 2.891, 5.632], [8.71, 5.642, 13.585], [9.461, 0.794, 8.478], [3.743, 1.508, 8.604], [9.966, 0.881, 6.948], [9.78, 1.341, 11.217], [0.534, 10.145, 6.636], [2.902, 4.169, 5.78], [2.411, 9.718, 8.375], [5.944, 6.166, 9.719], [6.595, 4.036, 5.12], [7.112, 5.412, 13.477], [0.008, 2.388, 6.672], [8.985, 6.961, 14.492], [5.979, 7.423, 14.527], [3.735, 5.702, 11.203], [1.966, 7.729, 11.312], [0.559, 6.25, 8.486], [9.084, 4.483, 5.718], [4.897, 8.572, 14.357], [1.488, 8.949, 7.29], [4.423, 3.902, 9.496], [8.576, 0.774, 6.138], [6.12, 1.372, 5.457], [6.996, 5.216, 7.419], [7.029, 0.372, 6.393], [2.219, 6.188, 10.804], [2.605, 8.134, 6.404], [6.599, 0.377, 8.017], [6.583, 7.89, 5.946], [1.28, 1.884, 18.353], [2.63, 0.281, 18.071], [6.091, 5.478, 23.588], [1.172, 0.23, 21.782], [3.891, 3.859, 19.374], [2.283, 8.976, 22.064], [4.01, 1.522, 13.32], [8.949, 3.728, 21.584], [5.472, 0.12, 17.845], [0.904, 5.255, 17.87], [7.472, 8.832, 16.276], [9.102, 3.625, 19.499], [3.649, 1.98, 23.552], [1.333, 9.109, 18.38], [-0.303, 0.226, 23.169], [3.702, 0.23, 21.588], [8.898, 1.979, 23.543], [2.286, 1.979, 22.073], [7.533, 5.477, 22.06], [8.896, 5.482, 23.539], [6.093, 8.972, 23.588], [2.579, 2.091, 19.919], [0.84, 1.978, 23.596], [4.948, 0.224, 23.173], [3.7, 3.726, 21.589], [8.142, 7.172, 17.991], [0.299, 7.302, 18.057], [6.419, 3.725, 21.781], [4.079, 7.234, 19.478], [4.946, 7.224, 23.166], [-0.161, 5.31, 19.592], [4.947, 3.726, 23.174], [7.535, 1.976, 22.066], [-0.127, 1.949, 19.839], [2.573, 8.906, 19.95], [1.17, 3.728, 21.783], [5.089, 2.136, 19.309], [5.11, 9.001, 19.714], [8.947, 7.226, 21.577], [6.419, 0.226, 21.779], [9.613, 9.601, 15.474], [7.839, 5.42, 19.893], [6.69, 1.79, 17.955], [-0.306, 3.727, 23.172], [6.659, 8.956, 18.186], [2.283, 5.479, 22.066], [0.839, 5.48, 23.59], [8.951, 0.231, 21.581], [7.534, 1.799, 15.942], [3.697, 7.225, 21.582], [6.092, 1.974, 23.592], [4.102, 0.287, 19.412], [0.146, 0.211, 17.991], [-0.098, 3.38, 17.825], [9.242, 0.203, 19.538], [7.944, 0.22, 18.049], [4.77, 5.12, 14.74], [7.844, 8.922, 19.91], [2.426, 3.657, 17.753], [-0.306, 7.227, 23.164], [9.093, 0.551, 13.47], [1.166, 7.228, 21.772], [3.649, 8.975, 23.539], [7.533, 8.976, 22.058], [9.164, 3.404, 15.958], [2.538, 3.122, 14.593], [6.417, 7.226, 21.771], [0.841, 8.974, 23.588], [9.349, 7.166, 19.577], [8.898, 8.978, 23.534], [3.648, 5.48, 23.544], [5.144, 5.453, 19.744], [7.002, 5.507, 16.097], [5.497, 9.965, 14.886], [0.374, 0.249, 14.459], [9.959, 5.423, 16.532], [2.387, 0.638, 15.044], [7.574, 10.476, 14.94], [10.42, 1.977, 15.539], [5.015, 4.157, 17.576], [3.028, 7.903, 17.673], [6.932, 0.015, 12.866], [7.821, 3.632, 17.863], [-0.125, 8.987, 19.829], [3.589, 7.96, 15.194], [7.772, 1.969, 19.873], [1.288, 8.352, 16.041], [9.266, 7.668, 16.214], [5.522, 7.225, 17.954], [2.585, 5.603, 19.608], [2.378, 6.006, 16.282], [4.342, 2.128, 15.786], [3.686, 4.123, 15.978], [3.319, 1.777, 14.665], [2.571, 7.55, 16.226], [6.61, 5.503, 18.124], [4.988, 0.104, 12.245]]}, "run_times": ["melt and quench of 2 cells with the learned potential PET-MAD, 64 runs (169 atoms): 2,249 to 5,240 s each on 4 vCPUs (AMD EPYC, Intel Xeon).", "r²SCAN relaxation, 126 runs (169 atoms): 118 to 813 s each on 16 vCPUs (AMD EPYC, Intel Xeon).", "HSE06 single point, 3 runs (169 atoms): 500 to 731 s each on 16 vCPUs (AMD EPYC)."]}